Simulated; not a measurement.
{"material": "amorphous Ca₀.₆Ti₀.₄O₁.₄ on 4H-SiC", "family": "amorphous insulators on GaN and silicon carbide", "design": {"channel": "4H-SiC", "host": "Ca", "guest": "Ti", "share": 0.4, "nitrogen": 0}, "what": "one cell of amorphous Ca₀.₆Ti₀.₄O₁.₄", "formula": "Ca27Ti18O63", "method": "Quenched from the melt with the learned potential PET-MAD, which also gave the vibrations, and relaxed with its cell in r²SCAN (our DFT code). The gap with vibrations is from one snapshot, so its difference from the gap at rest is noisy. A gap is at Γ. It passes over one filled level for every 20 anions, and up to as many empty ones that are spread over fewer than ten atoms. The optical permittivity is from r²SCAN in VASP.", "check_against_measurements": {"summary": "Barriers for holes were compared with 18 photoemission values from three groups, mostly of simple oxides on GaN. A change of insulator within one group's values was 0.63 eV off, against 1.03 eV for predicting no change, but among the metal oxides alone it was hardly better than predicting no change. Barriers for electrons failed the same check (1.6 eV off, no better than no change), and oxynitrides, the interface's own dipole and the other properties are unchecked.", "properties": {"barrier for holes": {"bar": "missed, with an error in a change of 0.63 eV, where 0.5 was allowed and predicting no change gives 1.03", "least_change_taken_as_resolved": "0.65 eV"}}, "failed": {"barrier for electrons": "an error in a change of 1.63 eV, against a bar of 0.50 and 1.60 for predicting no change"}}, "known_limit": "Against 12 measured cases on GaN and SiC, ten of this method's conduction edges were within about 0.8 eV, as often high as low. MgO's was about 3 eV too low, and that of an oxide of Al and Ti 1.5 eV too high. So a change in the barrier for electrons between insulators was no better than predicting none.", "caveats": ["By our own rule, a cell is partly crystallised if its cations' strongest Bragg peak is over half a perfect crystal's. Glassy ones have 0.15 to 0.4 of it, and some lie between.", "The hybrid's gaps of these glasses can miss those of real films by about 2 eV either way. Silica's is 9.9 eV against a measured 8.9 (Afanas'ev and Stesmans, 2000), and MgO's barriers on GaN are 2.3 eV for holes and 0.1 for electrons, against a measured 1.2 and 2.8 (Supardan and colleagues, 2019)."], "quench_ps": 14.7, "partly_crystallised": false, "density_g_cm3": 2.999, "optical_permittivity_zz": 3.444, "gap_ev": {"r2scan": 3.844, "hse06": 5.095, "dielectric_dependent_pbe0": 6.256, "dielectric_dependent_pbe0_with_vibrations": 5.685}, "cations": {"Ca": {"anions_around": 5.593, "median_bond_angstrom": 2.353}, "Ti": {"anions_around": 4.778, "median_bond_angstrom": 1.878}}, "largest_force_left_ev_angstrom": 0.044, "structure_from_learned_potential": {"lattice_angstrom": [[11.864, 0.0, 0.0], [0.0, 11.864, 0.0], [0.0, 0.0, 11.864]], "sites_fractional": [["O", 0.3132, 0.7237, 0.483], ["O", 0.8105, 0.6489, 0.4161], ["Ca", 0.9671, 0.8868, 0.6494], ["O", 0.4844, 0.0351, 0.4047], ["O", 0.0821, 0.3093, 0.6899], ["Ti", 0.3078, 0.7776, 0.9104], ["O", 0.4975, 0.4274, 0.247], ["Ti", 0.0166, 0.2838, 0.9761], ["O", 0.997, 0.245, 0.4885], ["Ca", 0.4355, 0.6595, 0.6431], ["O", 0.1451, 0.83, 0.6196], ["Ca", 0.8092, 0.3154, 0.8148], ["O", 0.2992, 0.908, 0.822], ["Ti", 0.6783, 0.5011, 0.6716], ["O", 0.0925, 0.0703, 0.0456], ["Ti", 0.0412, 0.7003, 0.0282], ["O", 0.97, 0.9581, 0.8238], ["Ti", 0.2079, 0.2863, 0.7846], ["Ti", 0.8387, 0.6585, 0.7928], ["O", 0.2822, 0.8736, 0.0408], ["O", 0.1577, 0.7099, 0.1518], ["O", 0.9479, 0.1711, 0.8996], ["Ti", 0.5964, 0.384, 0.1369], ["Ca", 0.7225, 0.2568, 0.556], ["Ti", 0.2884, 0.6342, 0.1622], ["Ca", 0.5561, 0.6355, 0.9261], ["O", 0.5429, 0.2078, 0.5404], ["O", 0.0199, 0.2777, 0.1321], ["Ti", 0.4389, 0.1004, 0.5362], ["O", 0.6152, 0.9436, 0.7844], ["Ca", 0.1352, 0.9013, 0.1784], ["Ca", 0.9511, 0.695, 0.3003], ["Ti", 0.254, 0.5763, 0.4632], ["Ca", 0.234, 0.0039, 0.6736], ["Ca", 0.4847, 0.5799, 0.3482], ["O", 0.2254, 0.1429, 0.806], ["O", 0.2724, 0.9617, 0.4701], ["O", 0.3443, 0.3612, 0.7786], ["O", 0.1745, 0.2815, 0.2903], ["Ca", 0.8332, 0.5204, 0.0458], ["O", 0.57, 0.7924, 0.5789], ["O", 0.9566, 0.7001, 0.7127], ["Ca", 0.4573, 0.8538, 0.4177], ["Ca", 0.3359, 0.3385, 0.2063], ["O", 0.5589, 0.5736, 0.7439], ["O", 0.6365, 0.7325, 0.0938], ["O", 0.7789, 0.5126, 0.7999], ["Ca", 0.9852, 0.4409, 0.5338], ["Ca", 0.4318, 0.3509, 0.6028], ["O", 0.8519, 0.1832, 0.6746], ["Ca", 0.6379, 0.0881, 0.0228], ["O", 0.2842, 0.1733, 0.1227], ["O", 0.92, 0.3906, 0.9501], ["Ca", 0.5289, 0.3003, 0.862], ["O", 0.4309, 0.0122, 0.6676], ["O", 0.8163, 0.0043, 0.9921], ["O", 0.6815, 0.1967, 0.878], ["O", 0.7274, 0.7606, 0.8387], ["Ti", 0.1942, 0.8335, 0.4762], ["Ca", 0.6134, 0.1337, 0.3068], ["O", 0.9796, 0.5958, 0.1326], ["Ti", 0.4633, 0.9563, 0.8174], ["O", 0.6079, 0.9444, 0.1937], ["O", 0.7275, 0.4458, 0.1802], ["Ti", 0.142, 0.1726, 0.1774], ["O", 0.1508, 0.6771, 0.9224], ["Ca", 0.0898, 0.4538, 0.2201], ["Ca", 0.803, 0.8172, 0.0125], ["O", 0.7435, 0.6751, 0.6433], ["O", 0.5878, 0.2291, 0.1408], ["O", 0.3703, 0.66, 0.0227], ["O", 0.3931, 0.7184, 0.2455], ["O", 0.8208, 0.8113, 0.2154], ["Ca", 0.9265, 0.2577, 0.3138], ["O", 0.3798, 0.5093, 0.5136], ["Ca", 0.7632, 0.4565, 0.3723], ["Ca", 0.1388, 0.6682, 0.7196], ["O", 0.6177, 0.3622, 0.6982], ["Ca", 0.2818, 0.5104, 0.9236], ["O", 0.4643, 0.0605, 0.9247], ["Ca", 0.2716, 0.0548, 0.9705], ["O", 0.7962, 0.4334, 0.5759], ["O", 0.7808, 0.9122, 0.6394], ["O", 0.2588, 0.4854, 0.1099], ["O", 0.749, 0.2504, 0.3699], ["Ca", 0.4591, 0.8332, 0.1006], ["O", 0.1369, 0.5577, 0.5554], ["O", 0.6081, 0.7437, 0.3576], ["Ti", 0.6736, 0.8064, 0.2249], ["O", 0.1535, 0.3439, 0.9184], ["O", 0.0914, 0.8124, 0.3678], ["O", 0.4695, 0.814, 0.9009], ["O", 0.9032, 0.6663, 0.9394], ["Ti", 0.6883, 0.6838, 0.4924], ["O", 0.0007, 0.8499, 0.0429], ["O", 0.3159, 0.1936, 0.5495], ["Ca", 0.1688, 0.1418, 0.4366], ["O", 0.5553, 0.4388, 0.9963], ["O", 0.613, 0.5518, 0.5007], ["Ca", 0.7787, 0.0513, 0.7941], ["O", 0.3186, 0.6642, 0.7918], ["O", 0.2455, 0.5474, 0.3147], ["O", 0.9515, 0.4451, 0.3484], ["Ti", 0.968, 0.0141, 0.9602], ["O", 0.065, 0.0579, 0.5993], ["Ti", 0.6749, 0.8271, 0.6948], ["Ti", 0.9976, 0.1895, 0.6277], ["O", 0.1028, 0.0657, 0.2765]]}, "structure_after_r2scan": {"lattice_angstrom": [[12.167, -0.249, -0.026], [-0.249, 11.446, 0.079], [-0.026, 0.079, 11.743]], "sites_fractional": [["O", 0.3143, 0.7309, 0.4847], ["O", 0.8128, 0.6443, 0.4292], ["Ca", 0.968, 0.882, 0.6506], ["O", 0.4635, 0.0322, 0.387], ["O", 0.0853, 0.3127, 0.6979], ["Ti", 0.3016, 0.7731, 0.9103], ["O", 0.5008, 0.409, 0.2591], ["Ti", 0.0279, 0.2896, 0.9672], ["O", 0.9958, 0.2601, 0.49], ["Ca", 0.4279, 0.6715, 0.6567], ["O", 0.1416, 0.8239, 0.6246], ["Ca", 0.8198, 0.3239, 0.8055], ["O", 0.3058, 0.9087, 0.821], ["Ti", 0.6676, 0.4951, 0.6823], ["O", 0.0996, 0.0833, 0.0373], ["Ti", 0.041, 0.7071, 0.0281], ["O", 0.9654, 0.9463, 0.8302], ["Ti", 0.213, 0.2858, 0.7838], ["Ti", 0.8339, 0.6582, 0.7928], ["O", 0.2914, 0.8768, 0.0457], ["O", 0.1616, 0.6964, 0.1523], ["O", 0.9524, 0.1724, 0.8932], ["Ti", 0.5806, 0.3851, 0.1295], ["Ca", 0.7169, 0.2547, 0.5597], ["Ti", 0.2949, 0.633, 0.1604], ["Ca", 0.5707, 0.6362, 0.9227], ["O", 0.5382, 0.208, 0.5112], ["O", 0.0159, 0.2867, 0.1243], ["Ti", 0.4252, 0.0995, 0.5194], ["O", 0.6148, 0.9535, 0.7675], ["Ca", 0.15, 0.8972, 0.1874], ["Ca", 0.9441, 0.6914, 0.3012], ["Ti", 0.2573, 0.5754, 0.4684], ["Ca", 0.2304, 0.0038, 0.6755], ["Ca", 0.4798, 0.5683, 0.3561], ["O", 0.2229, 0.1373, 0.8095], ["O", 0.2589, 0.9726, 0.4733], ["O", 0.3531, 0.3509, 0.7768], ["O", 0.1533, 0.2896, 0.2927], ["Ca", 0.8409, 0.5091, 0.0312], ["O", 0.5761, 0.7875, 0.5701], ["O", 0.9497, 0.6782, 0.7016], ["Ca", 0.4651, 0.8439, 0.4006], ["Ca", 0.3238, 0.3435, 0.2354], ["O", 0.5483, 0.5689, 0.744], ["O", 0.6367, 0.7334, 0.0854], ["O", 0.7523, 0.5182, 0.8309], ["Ca", 0.9656, 0.4679, 0.5319], ["Ca", 0.4385, 0.3514, 0.603], ["O", 0.8521, 0.1813, 0.6715], ["Ca", 0.6543, 0.0851, 0.0316], ["O", 0.2798, 0.1765, 0.1412], ["O", 0.9463, 0.4048, 0.9261], ["Ca", 0.5324, 0.2735, 0.8653], ["O", 0.4263, 0.0151, 0.6579], ["O", 0.8256, 0.0068, 0.0008], ["O", 0.6962, 0.1987, 0.8838], ["O", 0.7358, 0.7736, 0.8368], ["Ti", 0.1925, 0.8317, 0.4804], ["Ca", 0.5961, 0.1579, 0.3177], ["O", 0.9737, 0.598, 0.1296], ["Ti", 0.4663, 0.9587, 0.8104], ["O", 0.6075, 0.9397, 0.1993], ["O", 0.7113, 0.4597, 0.1571], ["Ti", 0.135, 0.1759, 0.1764], ["O", 0.1474, 0.7112, 0.9178], ["Ca", 0.0903, 0.4675, 0.2168], ["Ca", 0.8108, 0.8141, 0.018], ["O", 0.7348, 0.6688, 0.6499], ["O", 0.5918, 0.2285, 0.1334], ["O", 0.3736, 0.6625, 0.0219], ["O", 0.4021, 0.7195, 0.2459], ["O", 0.8155, 0.8054, 0.2175], ["Ca", 0.9277, 0.264, 0.315], ["O", 0.3797, 0.5166, 0.5271], ["Ca", 0.7536, 0.459, 0.3476], ["Ca", 0.1305, 0.6534, 0.7287], ["O", 0.6065, 0.3481, 0.6985], ["Ca", 0.3297, 0.4851, 0.9315], ["O", 0.4732, 0.0679, 0.9198], ["Ca", 0.2822, 0.0624, 0.9772], ["O", 0.7999, 0.4291, 0.6198], ["O", 0.7874, 0.9135, 0.6331], ["O", 0.2655, 0.4803, 0.1134], ["O", 0.7508, 0.2626, 0.3711], ["Ca", 0.4657, 0.8363, 0.0915], ["O", 0.1361, 0.5578, 0.5516], ["O", 0.6112, 0.723, 0.3545], ["Ti", 0.6716, 0.7993, 0.2225], ["O", 0.1719, 0.3424, 0.9224], ["O", 0.0962, 0.8011, 0.3676], ["O", 0.4738, 0.8118, 0.8862], ["O", 0.9091, 0.6728, 0.934], ["Ti", 0.6869, 0.6721, 0.4953], ["O", 0.0049, 0.8551, 0.0593], ["O", 0.3151, 0.203, 0.5353], ["Ca", 0.1577, 0.1462, 0.4381], ["O", 0.5156, 0.432, 0.9942], ["O", 0.6194, 0.5277, 0.5034], ["Ca", 0.7865, 0.049, 0.8], ["O", 0.3086, 0.6508, 0.7983], ["O", 0.2645, 0.5362, 0.32], ["O", 0.942, 0.4622, 0.3399], ["Ti", 0.9726, 0.0174, 0.9619], ["O", 0.0615, 0.0617, 0.6015], ["Ti", 0.677, 0.8317, 0.6892], ["Ti", 0.9958, 0.1963, 0.6288], ["O", 0.0933, 0.0627, 0.2746]]}, "run_times": ["r²SCAN and HSE06 on the channel's crystal in our DFT code (8 atoms): 8 s on 16 vCPUs (Intel Xeon).", "melt, quench and vibrations of the glass with PET-MAD, 6 runs (108 atoms): 1,828 to 1,943 s each on 4 vCPUs (AMD EPYC).", "r²SCAN relaxation of the glass in our DFT code, 6 runs (108 atoms): 170 to 753 s each on 16 vCPUs (AMD EPYC, Intel Xeon).", "levels of the glass in our DFT code, once with HSE06 and twice with dielectric-dependent PBE0, 6 runs (108 atoms): 351 to 775 s each on 16 vCPUs (AMD EPYC, Intel Xeon).", "melt and quench of the insulator on the channel with PET-MAD, 10 runs (281 atoms): 707 to 1,510 s each on 16 vCPUs (AMD EPYC, Intel Xeon).", "r²SCAN relaxation of the stack in our DFT code, 10 runs (377 atoms): 262 to 895 s each on 16 vCPUs (AMD EPYC, Intel Xeon)."]}